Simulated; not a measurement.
{"series": "RuAl(110) | 3 atomic planes of Ta-terminated rock-salt TaN(111) | another conductor", "what_changes": "that conductor, and with it the match of the lattices", "about": "These values are gathered from the members' own records, and the series may have further members that aren't given here. A pair of members is compared in the methods that have both. The methods disagree on it if two put it in opposite orders, each by more than any stated margin, and it's otherwise too close to tell if one is within that margin. Signs are counted likewise. A percentage is null where the mean size is within the margin. Agreement between methods doesn't show that they're right.", "quantities": [{"quantity": "the specific resistance at 300 K, in fΩ m²", "methods_and_checks": ["Landauer transmission at zero bias between perfect leads, by plane-wave DFT, with every method on one structure. The value is 1/G − (1/G₁ + 1/G₂)/2, where G₁ and G₂ are the ballistic conductances of the two leads alone. This method missed its lab check. On sharp joins of 27 pairs of elemental metals, the main method differed from the resistances measured in cold, mostly sputtered multilayers by a factor of 1.8 on average, with 16 too high, and several off by over threefold. A magnet counted by a quarter of the sum of its two spins' resistances. Without the 4 pairs that mix most in those samples the mean factor was 1.6. Where two pairs' measurements differ by over 75%, it ordered them rightly 83% of the time. Through a layer of h-BN it was many orders of magnitude under the one measurement, whose transferred sheet may not have been in clean contact. We found no usable measurement for a conducting liner, a residue or a compound's join."], "members": [{"member": "Ru(0001)", "note": "21:16:11 cells of Ru:TaN:RuAl, with their closest rows of metal atoms 11° apart and strains of up to 2.7%. Other forms, in r²SCAN: 1.91 (0.00 J/m² higher). These values are for the TaN's ideal Ta face. The lowest form that we found with N moved out from beneath such a face (1 N at the upper face, where each plane has 16 sites) is 0.03 J/m² higher in r²SCAN (0.6% of that interface's work).", "r²SCAN": 1.89, "PBEsol": 1.81, "LAK": 1.98}, {"member": "RuAl(110)", "note": "8:12:8 cells of RuAl:TaN:RuAl, with their closest rows of metal atoms 7° apart and strains of up to 3.0%. Other forms, in r²SCAN: 2.38 (0.03 J/m² higher). These values are for the TaN's ideal Ta face. The lowest form that we found with N moved out from beneath such a face (1 N at the lower face, where each plane has 12 sites) is 0.16 J/m² higher in r²SCAN (3% of that interface's work).", "r²SCAN": 2.82, "PBEsol": 2.59, "LAK": 3.04}], "agreement": {"margin": 0.02, "all methods": {"on_each_member's_sign": {"agree": 2, "disagree": 0}, "on_each_pair's_order": {"agree": 1, "disagree": 0}}, "PBEsol against r²SCAN": {"on_each_member's_sign": {"agree": 2, "disagree": 0}, "on_each_pair's_order": {"agree": 1, "disagree": 0}, "mean_difference": -0.155, "mean_absolute_difference_as_percent_of_the_mean_size": 6.6, "mean_absolute_difference_in_changes_between_members_as_percent_of_their_mean_size": 16.1}, "LAK against r²SCAN": {"on_each_member's_sign": {"agree": 2, "disagree": 0}, "on_each_pair's_order": {"agree": 1, "disagree": 0}, "mean_difference": 0.155, "mean_absolute_difference_as_percent_of_the_mean_size": 6.6, "mean_absolute_difference_in_changes_between_members_as_percent_of_their_mean_size": 14.0}}}, {"quantity": "the work of adhesion (the least, where several interfaces were parted), in J/m²", "methods_and_checks": ["Plane-wave DFT, at 0 K, with the other methods as single points. Works of adhesion missed our lab check, on 12 similar pairs, nearly all with Cu. Clean cells at 0 K differed from the measurements, most of which were made hot, by 99% of their size on average (10 too high)."], "members": [{"member": "Ru(0001)", "note": "21:16:11 cells of Ru:TaN:RuAl, with their closest rows of metal atoms 11° apart and strains of up to 2.7%. These values are for the TaN's ideal Ta face. The lowest form that we found with N moved out from beneath such a face (1 N at the upper face, where each plane has 16 sites) is 0.03 J/m² higher in r²SCAN (0.6% of that interface's work).", "r²SCAN": 5.1, "PBEsol": 5.21, "RPBE": 4.39}, {"member": "RuAl(110)", "note": "8:12:8 cells of RuAl:TaN:RuAl, with their closest rows of metal atoms 7° apart and strains of up to 3.0%. These values are for the TaN's ideal Ta face. The lowest form that we found with N moved out from beneath such a face (1 N at the lower face, where each plane has 12 sites) is 0.16 J/m² higher in r²SCAN (3% of that interface's work).", "r²SCAN": 5.31, "PBEsol": 5.4, "RPBE": 4.57}], "agreement": {"margin": 0.05, "all methods": {"on_each_member's_sign": {"agree": 2, "disagree": 0}, "on_each_pair's_order": {"agree": 1, "disagree": 0}}, "PBEsol against r²SCAN": {"on_each_member's_sign": {"agree": 2, "disagree": 0}, "on_each_pair's_order": {"agree": 1, "disagree": 0}, "mean_difference": 0.1, "mean_absolute_difference_as_percent_of_the_mean_size": 1.9, "mean_absolute_difference_in_changes_between_members_as_percent_of_their_mean_size": 9.5}, "RPBE against r²SCAN": {"on_each_member's_sign": {"agree": 2, "disagree": 0}, "on_each_pair's_order": {"agree": 1, "disagree": 0}, "mean_difference": -0.725, "mean_absolute_difference_as_percent_of_the_mean_size": 13.9, "mean_absolute_difference_in_changes_between_members_as_percent_of_their_mean_size": 14.3}}}]}